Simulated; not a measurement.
{"material": "amorphous C₅₃H₄₇ at 1.715 g/cm³", "family": "covalent amorphous films", "design": {"base": "C", "second": "H", "second_percent": 47, "third": null, "third_percent": 0, "fourth": null, "fourth_percent": 0, "packing": 74}, "nominal_atomic_percent": {"C": 53.0, "H": 47.0}, "method": "One cell of this glass, which learned potentials quenched from the melt and DFT then relaxed. One cell's values scatter about the glass's. Springs hindered gas molecules from forming while it was hot, and where there is Si they also hinder any O from bonding to C or H. The density is an input. So fast a quench leaves far more dangling bonds than a real film has, and the composition may really crystallise or unmix. VASP then calculated the cells in r²SCAN+rVV10 at one k-point, without spin. A cell counts as relaxed if no force is over 0.15 eV/Å. A learned potential proposes how the ions follow a strain or a field, and directions in which it slides are pinned. That can leave one cell's modulus a fifth too high. The moduli are Voigt's averages, an upper bound. Neighbours are counted within 0.4 Å of the sum of their covalent radii but not across four-membered rings, and their means are over the atoms other than hydrogen. The mean bond length averages each kind of bond's median, and leaves out bonds to hydrogen. The formation energy is from the elements' crystals and molecules, whose runs had their own cutoff and k-meshes, with no correction. The electrons' responses are plain r²SCAN's. The spectrum is of independent electrons on a finer mesh, with the empty bands raised by HSE06's shift. The index is at 633 nm, from ε∞ in a finite field, with that spectrum's dispersion. A defect's absorption can pull a cell's index below √ε∞.", "check_against_measurements": {"summary": "Against measurements on deposited films, at their measured densities, this method's mean error, and its root-mean-square error in a change, were: Young's modulus 15% high and 31% (9 cases, and 4 with no value); index 31% high and 76% (10 cases, and 7 with no value); dielectric constant κ 4% low and 23% (13 cases, and 1 with no value). Over amorphous materials of all sorts, they were 1% high and 2% for 50 bond lengths, and 1% high and 13% for 53 coordination numbers. The index did no better than predicting no change. No formation energy or thermal conductivity was compared.", "properties": {"Young's modulus": {"bar": "missed, with an error in a change of 31%, against a bar of 22% and 143% for predicting no change", "least_change_taken_as_resolved": "37%"}, "dielectric constant κ": {"bar": "missed, with an error in a change of 23%, against a bar of 15% and 40% for predicting no change", "least_change_taken_as_resolved": "27%"}, "mean bond length": {"bar": "missed, with an error in a change of 2.7% among films, against a bar of 2% and 22% for predicting no change", "least_change_taken_as_resolved": "4%"}, "mean coordination number": {"bar": "missed, with an error in a change of 13% (15% among films), against a bar of 10% and 69% for predicting no change", "least_change_taken_as_resolved": "17%"}}, "failed": {"refractive index": "an error in a change of 76%, against a bar of 3.5% and 18% for predicting no change"}}, "atoms_in_the_cell": {"C": 79, "H": 70}, "density_g_per_cm3": 1.715, "youngs_modulus_gpa": 75.82, "mean_coordination": 3.392, "mean_bond_length_angstrom": 1.472, "formation_energy_ev_per_atom": 0.098, "pressure_gpa": 7.422, "bulk_modulus_gpa": 75.273, "shear_modulus_gpa": 28.458, "failures": [], "structure_from_the_learned_potential": {"cubic_cell_side_angstrom": 9.957, "positions_angstrom": {"C": [[1.505, 8.697, 8.242], [9.39, 8.107, 9.468], [4.664, 4.826, 4.331], [7.759, 0.272, 3.575], [0.022, 0.726, 4.478], [6.93, 5.458, 3.654], [5.203, 3.867, 8.299], [4.662, 8.305, 9.512], [8.41, 7.084, 9.786], [1.297, 5.796, 1.906], [7.054, 9.48, 7.064], [0.567, 4.716, 1.544], [5.545, 4.017, 2.201], [9.68, 2.137, 4.991], [6.058, 2.603, 8.195], [3.372, 3.151, 3.07], [6.233, 1.788, 9.453], [8.333, 5.98, 9.023], [8.036, 7.34, 4.78], [0.25, 0.394, 9.533], [8.901, 8.505, 4.963], [4.004, 1.361, 5.773], [1.662, 6.006, 7.484], [7.93, 1.378, 2.639], [5.825, 5.585, 4.546], [6.402, 9.653, 3.554], [3.106, 2.533, 1.712], [3.446, 8.411, 2.261], [4.234, 7.666, 3.258], [0.507, 7.766, 8.627], [3.518, 8.94, 6.67], [5.327, 0.683, 9.57], [1.0, 3.637, 0.617], [6.928, 8.856, 0.2], [0.519, 2.752, 5.924], [6.848, 4.529, 2.644], [7.205, 7.432, 0.644], [3.095, 2.552, 5.594], [5.318, 0.754, 3.75], [1.353, 0.029, 8.763], [1.681, 4.677, 6.914], [1.108, 0.064, 5.238], [3.273, 0.309, 6.26], [9.201, 5.897, 3.022], [9.22, 4.811, 2.179], [2.678, 7.799, 1.378], [0.574, 6.57, 2.961], [7.7, 1.09, 1.298], [4.49, 4.036, 3.239], [9.325, 5.61, 8.085], [2.634, 8.229, 7.43], [7.272, 7.982, 7.047], [7.454, 2.738, 7.526], [7.046, 7.241, 5.784], [1.88, 0.701, 6.095], [2.491, 3.311, 0.55], [8.843, 2.987, 4.216], [8.218, 2.705, 3.042], [8.778, 9.764, 4.397], [5.338, 1.444, 5.128], [7.783, 4.096, 6.929], [2.91, 6.769, 7.506], [9.239, 9.437, 9.913], [8.102, 6.284, 3.825], [5.57, 9.368, 0.008], [5.97, 6.395, 5.66], [1.33, 6.5, 4.291], [9.159, 4.593, 7.189], [0.312, 7.979, 2.52], [0.551, 6.446, 8.082], [1.782, 2.131, 6.367], [7.225, 2.075, 0.411], [8.053, 3.891, 2.048], [7.761, 3.451, 0.595], [0.365, 4.198, 6.33], [0.561, 0.879, 3.003], [2.535, 6.32, 1.261], [2.764, 2.611, 4.148], [8.019, 9.678, 0.846]], "H": [[3.528, 9.487, 2.193], [5.415, 1.487, 2.955], [0.596, 1.923, 2.719], [2.621, 2.661, 9.635], [2.487, 6.058, 0.201], [3.431, 5.834, 1.663], [1.996, 1.909, 3.929], [5.25, 6.351, 6.462], [1.788, 5.519, 4.394], [5.042, 7.953, 8.549], [7.041, 4.15, 0.201], [0.35, 8.05, 1.449], [9.294, 8.291, 2.837], [7.661, 0.003, 7.828], [2.124, 0.76, 8.577], [0.229, 4.762, 5.404], [4.429, 8.439, 6.365], [1.974, 2.299, 7.428], [7.445, 5.387, 9.095], [2.432, 4.648, 6.14], [6.416, 6.719, 0.412], [4.345, 0.296, 3.628], [0.153, 1.418, 9.85], [6.312, 8.881, 4.311], [4.061, 2.148, 1.343], [9.672, 8.402, 5.717], [8.221, 2.47, 8.248], [2.037, 3.999, 7.697], [0.674, 6.676, 5.138], [6.102, 0.979, 5.723], [7.542, 1.991, 6.744], [7.103, 4.848, 7.303], [3.519, 6.471, 6.658], [4.318, 8.183, 4.21], [0.47, 2.731, 0.909], [3.07, 4.203, 0.332], [2.135, 8.398, 0.665], [6.191, 9.182, 2.59], [1.558, 0.459, 2.928], [8.307, 7.794, 7.32], [8.661, 3.578, 9.955], [4.629, 7.452, 0.22], [5.619, 2.493, 5.021], [8.253, 9.158, 1.779], [5.669, 3.013, 1.794], [2.502, 1.644, 1.852], [9.915, 0.36, 2.279], [2.12, 7.243, 4.332], [6.017, 9.741, 7.25], [5.586, 4.648, 8.957], [7.376, 7.376, 1.721], [3.783, 6.705, 3.447], [7.385, 9.906, 6.13], [7.598, 4.065, 5.857], [3.862, 4.949, 5.039], [3.611, 3.41, 6.0], [5.457, 1.971, 7.538], [8.936, 4.034, 4.433], [4.381, 0.831, 9.05], [3.493, 6.509, 8.403], [0.662, 3.862, 9.555], [1.423, 9.049, 4.887], [6.667, 7.498, 7.812], [5.207, 4.602, 1.322], [3.668, 8.675, 9.342], [5.076, 4.308, 7.309], [7.194, 8.835, 9.102], [5.246, 7.458, 2.91], [4.216, 3.6, 8.665], [1.044, 8.646, 2.929]]}}, "structure_relaxed_by_dft": {"cubic_cell_side_angstrom": 9.957, "positions_angstrom": {"C": [[1.516, 8.686, 8.254], [9.405, 8.096, 9.482], [4.618, 4.876, 4.291], [7.79, 0.251, 3.566], [0.059, 0.71, 4.461], [6.922, 5.478, 3.66], [5.182, 3.897, 8.29], [4.641, 8.272, 9.537], [8.403, 7.07, 9.793], [1.299, 5.806, 1.907], [6.989, 9.466, 7.065], [0.577, 4.718, 1.544], [5.547, 4.013, 2.202], [9.7, 2.114, 4.991], [6.032, 2.625, 8.2], [3.357, 3.16, 3.045], [6.215, 1.808, 9.467], [8.315, 5.987, 9.003], [8.06, 7.305, 4.834], [0.256, 0.396, 9.522], [8.928, 8.496, 5.005], [4.039, 1.356, 5.79], [1.665, 5.982, 7.505], [7.937, 1.356, 2.609], [5.798, 5.616, 4.533], [6.399, 9.668, 3.569], [3.114, 2.53, 1.686], [3.42, 8.468, 2.283], [4.231, 7.717, 3.262], [0.516, 7.757, 8.639], [3.534, 8.921, 6.671], [5.315, 0.671, 9.571], [1.01, 3.641, 0.609], [6.919, 8.839, 0.187], [0.531, 2.735, 5.921], [6.843, 4.553, 2.644], [7.197, 7.417, 0.653], [3.118, 2.549, 5.588], [5.343, 0.795, 3.753], [1.364, 0.024, 8.757], [1.675, 4.645, 6.943], [1.149, 0.057, 5.225], [3.315, 0.309, 6.279], [9.217, 5.871, 3.053], [9.227, 4.8, 2.201], [2.649, 7.847, 1.405], [0.57, 6.567, 2.972], [7.697, 1.086, 1.284], [4.456, 4.085, 3.203], [9.313, 5.607, 8.07], [2.653, 8.215, 7.436], [7.253, 7.973, 7.075], [7.433, 2.742, 7.523], [7.05, 7.221, 5.814], [1.911, 0.697, 6.09], [2.505, 3.326, 0.53], [8.836, 2.955, 4.222], [8.214, 2.681, 3.047], [8.8, 9.744, 4.401], [5.372, 1.481, 5.138], [7.764, 4.093, 6.9], [2.915, 6.749, 7.494], [9.241, 9.436, 9.904], [8.122, 6.262, 3.874], [5.549, 9.358, 0.005], [5.947, 6.404, 5.658], [1.355, 6.491, 4.29], [9.14, 4.592, 7.175], [0.268, 7.978, 2.536], [0.553, 6.426, 8.087], [1.806, 2.124, 6.361], [7.221, 2.085, 0.392], [8.041, 3.901, 2.052], [7.787, 3.455, 0.579], [0.361, 4.185, 6.328], [0.599, 0.867, 2.983], [2.54, 6.359, 1.276], [2.801, 2.586, 4.13], [8.016, 9.67, 0.824]], "H": [[3.502, 9.548, 2.222], [5.454, 1.532, 2.96], [0.672, 1.918, 2.724], [2.637, 2.69, 9.599], [2.508, 6.113, 0.208], [3.443, 5.884, 1.682], [2.128, 1.786, 3.913], [5.207, 6.373, 6.446], [1.797, 5.497, 4.392], [5.012, 7.902, 8.574], [7.086, 4.17, 0.17], [0.377, 8.081, 1.469], [9.213, 8.232, 2.791], [7.586, 0.02, 7.824], [2.136, 0.759, 8.569], [0.229, 4.744, 5.391], [4.408, 8.389, 6.304], [1.999, 2.288, 7.426], [7.409, 5.412, 9.043], [2.439, 4.613, 6.179], [6.408, 6.696, 0.422], [4.356, 0.361, 3.618], [0.153, 1.427, 9.825], [6.293, 8.912, 4.343], [4.081, 2.159, 1.325], [9.707, 8.417, 5.762], [8.207, 2.49, 8.248], [1.998, 3.967, 7.744], [0.712, 6.683, 5.148], [6.161, 1.037, 5.722], [7.52, 1.973, 6.757], [7.066, 4.848, 7.246], [3.488, 6.457, 6.615], [4.343, 8.241, 4.21], [0.491, 2.729, 0.912], [3.084, 4.227, 0.331], [2.091, 8.436, 0.692], [6.185, 9.181, 2.609], [1.586, 0.414, 2.9], [8.301, 7.84, 7.345], [8.708, 3.576, 0.011], [4.629, 7.43, 0.265], [5.625, 2.541, 5.043], [8.264, 9.16, 1.76], [5.681, 2.986, 1.853], [2.518, 1.629, 1.81], [9.937, 0.38, 2.244], [2.156, 7.226, 4.305], [5.939, 9.701, 7.239], [5.564, 4.673, 8.963], [7.363, 7.377, 1.735], [3.78, 6.757, 3.471], [7.318, 9.872, 6.12], [7.601, 4.05, 5.821], [3.811, 4.998, 4.999], [3.619, 3.412, 6.002], [5.429, 1.98, 7.553], [8.959, 4.006, 4.426], [4.342, 0.85, 9.105], [3.527, 6.461, 8.369], [0.655, 3.864, 9.547], [1.46, 9.032, 4.89], [6.662, 7.471, 7.841], [5.243, 4.54, 1.269], [3.638, 8.636, 9.385], [5.072, 4.351, 7.3], [7.184, 8.801, 9.091], [5.239, 7.501, 2.891], [4.186, 3.629, 8.638], [0.942, 8.664, 3.008]]}}, "run_times": ["melt and quenches on learned NEPs in LAMMPS, and an anneal on PET-MAD-S 1.6, 6 runs (149 atoms): 5,995 to 11,237 s each on 4 vCPUs (AMD EPYC, Intel Xeon).", "r²SCAN+rVV10 relaxation in VASP, 6 runs (149 atoms): 522 to 1,133 s each on 16 vCPUs (AMD EPYC, Intel Xeon).", "r²SCAN response to a field in VASP, with no result, 3 runs: 68 to 4,943 s each on 16 vCPUs (AMD EPYC).", "r²SCAN+rVV10 elastic constants in VASP, 6 runs (149 atoms): 645 to 2,030 s each on 16 vCPUs (AMD EPYC, Intel Xeon).", "HSE06 levels in VASP, 4 runs (149 atoms): 99 to 549 s each on 16 vCPUs (AMD EPYC).", "r²SCAN optical spectrum in VASP, 4 runs (149 atoms): 360 to 650 s each on 16 vCPUs (AMD EPYC).", "r²SCAN response to a field in VASP (149 atoms): 1,701 s on 16 vCPUs (AMD EPYC).", "r²SCAN+rVV10 force constants in VASP (149 atoms): 612 s on 16 vCPUs (AMD EPYC)."]}